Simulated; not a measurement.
{"formula": "Mg3ZnIn2", "space_group": "P4/mmm", "property": "orbital make-up of the electronic states", "method": {"name": "r²SCAN, with Löwdin's projections of the states", "program": "our DFT code", "known_error": "In our tests on 61 crystals, our DFT code and VASP agreed within 0.05 eV on a centre and 1 point on a share nine times in ten, but another choice of orbitals often changes a share by 10 to 60% of itself, and typically moves a centre by 0.1 eV, or by 0.3 for an early metal's d and 0.7 for a metal's p."}, "notes": ["Our DFT code projects the states on free atoms' orbitals, made orthogonal by Löwdin's method, and our own script averages over energy, so counts and shares are approximate.", "A shell's centre is the mean energy of the middle 80% of its filled states, over all its element's atoms, and its marks are the means around their 10% and 90% points. Its count includes its share of the bonds, so a formally empty shell has one too.", "In our tests against measurement (in arXiv:1505.05245 and arXiv:2007.11150), r²SCAN put the d states of Zn and Cd 1.6 to 3.2 eV too high.", "Energies are from the Fermi level, and states are counted down to −17 eV. A shell may have gaps between its marks, so its centre is a mean and needn't be a level. Weight in a distant band can pull a mark far out, and the centre too.", "Densities of states are of both spins, and are converged to about 5%, except beside narrow peaks and in dips. Those at the Fermi level are averaged over about 0.1 eV, so beside a steep edge they take in its tail.", "These states are calculated without spin–orbit coupling, which would split In 5p."], "caution": "Some of these results are doubtful; see the notes after them.", "values": {"filled_shells": {"Zn 3d": {"electrons_per_atom": 10.0, "centre_eV": -7.62, "lower_mark_eV": -7.8, "upper_mark_eV": -7.4}, "In 5s": {"electrons_per_atom": 1.4, "centre_eV": -5.46, "lower_mark_eV": -8.6, "upper_mark_eV": -1.4}, "In 5p": {"electrons_per_atom": 2.8, "centre_eV": -3.08, "lower_mark_eV": -6.9, "upper_mark_eV": -0.6}}, "states_at_the_fermi_level_per_eV_per_atom": 0.36, "mean_states_per_eV_per_atom_in_ranges_from_the_fermi_level": {"−1.5 to 0 eV": 0.35, "−0.3 to 0 eV": 0.34, "0 to 0.3 eV": 0.36, "0 to 1.5 eV": 0.35}, "shares_at_the_fermi_level_percent": {"In 5p": 39, "In 5s": 9, "the rest": 52}, "states_at_the_fermi_level_per_eV_per_atom_of_its_element": {"Zn 3d": 0.005, "In 5s": 0.094, "In 5p": 0.42}}, "structure": {"cell": {"a": 3.157, "c": 12.618}, "sites": [["Mg", "1a", 0, 0, 0], ["Mg", "2g", 0, 0, 0.3596], ["Zn", "1d", 0.5, 0.5, 0.5], ["In", "2h", 0.5, 0.5, 0.1778]], "relaxed_in": "r²SCAN", "starting_structure": "a calculated one from the Alexandria database"}, "ground_state": {"method": "r²SCAN", "program": "our DFT code", "energy_above_hull_meV_per_atom": 37, "magnetic_order": "none"}, "notes_on_the_results": {"notes": ["Within 1.5 eV of the Fermi level the density of states, per eV and atom and averaged over about 0.1 eV, is highest (0.40) at the upper end of that range. Within 1.5 eV of the Fermi level it is lowest (0.32) at +0.85 eV.", "The rest of the states lies in shells that aren't named, such as most elements' outer s, or in no orbital, as between the atoms. At the Fermi level it is so large that the named shells are a poor description. Most metals' empty p shells aren't projected on, so their neighbours' counts and shares take in part of that weight."]}, "run_times": {"this_property": ["Our DFT code, r²SCAN single point with density of states (6 atoms, 363 k-points, 2,646-point k-mesh for the density of states): 26 s on 4 vCPUs (AMD EPYC)."]}}